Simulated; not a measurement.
{"formula": "Cu3Au8Al2", "space_group": "Cmmm", "property": "plasma frequency and Fermi velocity", "method": {"name": "r²SCAN", "program": "The DFT code and BoltzTraP2 26.3.1", "known_error": "In our tests on 28 metals, its plasma frequencies missed the measured ones by 13% in the median and were mostly too high, most of all in the magnets Fe and FeSn, at 1.7 and 2.6 times the measured."}, "notes": ["BoltzTraP2 interpolated the bands from 16110 irreducible k-points. The sums over the Fermi surface are at 300 K, without spin–orbit coupling. The plasma frequency is Drude's, unscreened. All electrons are taken to have one mean free path λ, which isn't calculated. Correlations that make electrons heavier are left out."], "values": {"plasma_frequency_eV": 7.14, "rms_fermi_velocity_1e5_m_per_s": 10.2, "resistivity_times_mean_free_path_1e-16_ohm_m2": 10.2, "lowest_plasma_frequency_eV": 6.72, "highest_plasma_frequency_eV": 7.39, "resistivity_times_mean_free_path_along_best_axis_1e-16_ohm_m2": 9.58, "resistivity_times_mean_free_path_along_worst_axis_1e-16_ohm_m2": 11.5}, "structure": {"cell": {"a": 8.413, "b": 12.688, "c": 4.148}, "sites": [["Cu", "2a", 0, 0, 0], ["Cu", "4h", 0.2393, 0, 0.5], ["Au", "4j", 0, 0.1361, 0.5], ["Au", "4j", 0, 0.3822, 0.5], ["Au", "8p", 0.251, 0.1286, 0], ["Al", "4i", 0, 0.2557, 0]], "relaxed_in": "r²SCAN", "starting_structure": "a calculated one from the Alexandria database"}, "ground_state": {"method": "r²SCAN", "program": "dft", "energy_above_hull_meV_per_atom": 60, "magnetic_order": "none"}, "notes_on_the_results": {"notes": ["The plasma frequency is 7.39 eV along c, 7.29 along a and 6.72 along b, with a root mean square of 7.14. On their own k-mesh, these sums have 0.32 states per eV and atom at the Fermi level.", "The resistivity times λ is 9.58 × 10⁻¹⁶ Ω m² along c, 9.77 along a and 11.5 along b, with a harmonic mean of 10.2."]}, "run_times": {"this_property": ["r²SCAN single point with band energies, 47 runs (13 atoms, 224 k-points): from 22 s (bands at 65 k-points) to 60 s (bands at 768 k-points) on 16 vCPUs (Intel Xeon), summing to 35 min.", "BoltzTraP2, band interpolation and Boltzmann transport, 5 runs (13 atoms): from 9 s (8 bands, 65 irreducible k-points) to 61 s (9 bands, 2,911 irreducible k-points) on 4 vCPUs (AMD EPYC), summing to 1.8 min.", "BoltzTraP2, band interpolation and Boltzmann transport, 2 runs (13 atoms, 9 bands): 4.0 min (7,908 irreducible k-points) and 11 min (16,110 irreducible k-points) on 32 vCPUs (AMD EPYC).", "Together these used 17 vCPU-hours."]}}